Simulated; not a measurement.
{"property": "XPS core-level shifts at a defect", "host": "wurtzite ZnO", "formula": "ZnO", "space_group": "P6_3mc", "defect": "F on a site of O next to Mg on a site of Zn", "symbol": "F_O–Mg_Zn(+1)", "charge": 1, "series": ["Core-level shifts of F in wurtzite ZnO", "Core-level shifts of Mg in wurtzite ZnO", "Core-level shifts of the host's atoms around a guest on a site of O next to Mg on a site of Zn in wurtzite ZnO"], "method": "Every value is calculated by DFT, and not measured, in the plane-wave PAW program VASP 6.6.1. The cell has 140 sites, on a lattice from r²SCAN in our DFT code, with one mean-value k-point, a cutoff of 410 eV, a finer grid for the density than usual and the PAW files F, Mg_GW, O and Zn. The start is the lowest state of this charge in an earlier search of many sites, shapes and spins, in r²SCAN and HSE06. Its relaxation is in the meta-GGA r²SCAN, as a closed shell. That state's bonds, charges and core levels are used to choose at most three atoms, within 5.5 Å of the defect. On that structure, r²SCAN, the screened hybrid HSE06 and the GGA PBEsol give each one's binding energy as the difference of two total energies (ΔSCF), without and with a whole core hole. Its electron leaves the cell, the valence electrons relax, and the atoms and the other core electrons are held. The hole has no spin, and there is no spin–orbit coupling. Such an energy holds a constant of the PAW file, so only its shift is given, from a reference in the same supercell. Our own code aligns each cell with the perfect one by its far atoms' core levels, and takes out the potential of a charged defect's images, as Kumagai and Oba's point charges (Phys. Rev. B 89, 195205) in the crystal's calculated static permittivity. Bader charges are from critic2, with the smooth valence density summed in the whole density's basins, so they can differ from all-electron ones. The warm-ups start from neutral atoms' density, which in a charged cell draws a harmless warning from VASP's mixer (BRMIX).", "definitions": "A positive shift is to a higher binding energy. It's that between two peaks of one sample, with one Fermi level, in the limit of few defects. A defect that moves the Fermi level also moves all the peaks together, which isn't counted. A charged defect's own potential is counted, with no screening by free carriers or by a nearby defect of the other sign. The initial-state part is from the Kohn–Sham core level in the ground state, and the screening part is the rest, which is negative where the electrons screen the hole better than at the reference. The final state is the one that an SCF with a closed shell reached, and there are no satellites, widths or intensities. Few atoms lie beside a dilute defect, so a shift doesn't show that its peak could be seen. A small v is a vacancy.", "lab_check": "This method missed its lab check, whose mark was a mean miss of 25%. On 36 shifts of a host's atom with one or two known bonds changed, r²SCAN's mean miss was 0.63 eV, or 56% of the measured shifts' mean size (59% in HSE06 and 52% in PBEsol). Of the 34 that were measured at 0.3 eV or more, it gave 33 the right sign and 1 almost no shift, but it gave the smaller shift of Si–H in silicon the wrong sign. All are lines of O, C, Si, Ge or As, so no metal's line was checked, and none was measured at a lone defect in a bulk crystal. They are of the same bond at a surface, at an interface or in a film, where its strain, screening and charge differ. Our shift was too large in 13 of the 14 where our defect was charged (mostly O–H), and too small in 15 of the 22 where it was neutral. On 6 shifts between two forms of a guest, mostly in heavily doped or implanted samples, r²SCAN's mean miss was 2.55 eV (89%), with every sign right. Most of that miss is from two shifts in SiO₂ between forms of opposite charge, which it made about 2.5 times too large.", "known_error": "In our tests in r²SCAN, a cell about twice as large moved 35 shifts at 16 charged defects by a mean 0.02 eV (1.5% of their mean size) and at most 0.08, and 12 shifts at 6 neutral ones by a mean 0.04 eV (6%) and at most 0.15, at a deep defect in silicon. A cutoff of 600 eV with harder PAW files for the light elements moved 20 shifts by a mean 0.01 eV (0.7%). Like atoms' core levels in the perfect cells differ by up to 0.04 eV, and mostly by under 0.01, so a shift of under 0.1 eV means little. Searching 61 defects again, with three times the random moves, found a lower state at 7 of their 183 stable charges (4%).", "notes": ["In our test on one pair of gas molecules, the frozen core of this PAW file for Mg made the Mg 2p shift 13% larger than all-electron ΔSCF's in PySCF."], "lines": [{"line": "F 1s", "atom": "F1", "which": "the defect's own F", "neighbours_in_r²SCAN": "1 Mg at 1.97 Å and 3 Zn at 2.21 to 2.27 Å", "Bader_charge_in_r²SCAN_e": -0.84, "against": "the line of F_O(+1) in the same crystal", "shift_eV": {"r²SCAN": 0.37, "HSE06": 0.36, "PBEsol": 0.35}, "agreement_between_methods": "The three methods agree on the sign. They span 0.02 eV, or 6% of their mean size.", "parts_in_r²SCAN_eV": {"initial_state": 0.06, "screening": 0.31}, "alignment_and_images_included_in_r²SCAN_eV": 0.01, "reference_sites_in_r²SCAN": [{"neighbours": "4 Zn at 2.16 to 2.20 Å", "Bader_charge_e": -0.8}]}, {"line": "Mg 2p", "atom": "Mg2", "which": "the defect's own Mg", "neighbours_in_r²SCAN": "3 O at 1.93 to 1.94 Å and 1 F at 1.97 Å", "Bader_charge_in_r²SCAN_e": 1.67, "against": "the line of Mg_Zn(0) in the same crystal", "shift_eV": {"r²SCAN": 0.98, "HSE06": 1.03, "PBEsol": 0.92}, "agreement_between_methods": "The three methods agree on the sign. They span 0.11 eV, or 11% of their mean size.", "parts_in_r²SCAN_eV": {"initial_state": 0.88, "screening": 0.1}, "alignment_and_images_included_in_r²SCAN_eV": 0.36, "reference_sites_in_r²SCAN": [{"neighbours": "4 O at 1.95 to 1.96 Å", "Bader_charge_e": 1.66}]}, {"line": "O 1s", "atom": "O5", "which": "the O whose bonds the defect changes most, or one of several such, which is on or near a site of its own, 1.9 Å from the nearest part of the defect", "neighbours_in_r²SCAN": "1 Mg at 1.94 Å and 3 Zn at 1.97 to 1.98 Å", "Bader_charge_in_r²SCAN_e": -1.36, "against": "the line of O in the perfect crystal", "shift_eV": {"r²SCAN": 0.37, "HSE06": 0.39, "PBEsol": 0.32}, "agreement_between_methods": "The three methods agree on the sign. They span 0.07 eV, or 19% of their mean size.", "parts_in_r²SCAN_eV": {"initial_state": 0.17, "screening": 0.2}, "alignment_and_images_included_in_r²SCAN_eV": 0.37, "reference_sites_in_r²SCAN": [{"neighbours": "4 Zn at 1.97 to 1.98 Å", "Bader_charge_e": -1.27}]}], "structure_in_r²SCAN": {"shape": "One F lies on a 4-fold site of O, with 1 Mg at 1.97 Å and 3 Zn at 2.21 to 2.27 Å. One Mg lies on a 4-fold site of Zn, with 3 O at 1.93 to 1.94 Å and 1 F at 1.97 Å. Those two atoms are 1.97 Å apart.", "largest_force_eV_per_Å": 0.02, "triplet_above_the_closed_shell_at_this_structure_and_k_point_eV": 2.05, "nearest_and_most_shifted_atoms": {"columns": "atom, x, y and z (Å from the defect's middle), Bader charge (e), and initial-state shift (eV; F 1s, Mg 2p, O 1s and Zn 2p) from its own site in the perfect crystal, or for one of the defect's own atoms from its reference", "rows": ["F1 0.000 0.939 -0.303 -0.84 +0.06", "Mg2 0.000 -0.939 0.303 +1.67 +0.88", "O3 1.613 -1.794 -0.328 -1.36 +0.15", "O4 -1.613 -1.794 -0.328 -1.36 +0.15", "O5 0.000 -0.861 2.243 -1.36 +0.17", "Zn6 1.799 2.039 0.369 +1.27 +1.02", "Zn7 -1.801 2.040 0.369 +1.27 +1.02", "Zn8 0.000 1.000 -2.568 +1.27 +1.01", "O9 0.000 -0.889 -2.907 -1.28 +0.54", "Zn10 -1.611 -1.802 2.909 +1.27 +0.31", "Zn11 1.611 -1.802 2.911 +1.27 +0.32", "Zn12 1.629 -3.676 0.291 +1.27 +0.32", "Zn13 -1.629 -3.676 0.290 +1.27 +0.31", "O14 -1.611 1.925 2.283 -1.27 +0.53", "O15 1.610 1.926 2.284 -1.27 +0.53", "Zn16 1.642 -1.825 -2.306 +1.28 +0.35", "O17 1.632 1.938 -2.921 -1.27 +0.54", "O18 -1.633 1.938 -2.922 -1.27 +0.54"]}, "references": {"F_O(+1)": "One F lies on a 4-fold site of O, with 4 Zn at 2.16 to 2.20 Å.", "Mg_Zn(0)": "One Mg lies on a 4-fold site of Zn, with 4 O at 1.95 to 1.96 Å."}, "primitive_cell_Å": ["3.2354 0.0000 0.0000", "-1.6177 2.8020 0.0000", "0.0000 0.0000 5.2115"], "supercell_matrix": [[2, 4, -1], [1, -3, -1], [-4, -3, -1]], "nearest_image_Å": 12.4}, "run_times": ["r²SCAN relaxation in VASP, with core levels and a triplet's single point, 3 runs (140 atoms): 430 to 914 s each on 16 vCPUs (AMD EPYC, Intel Xeon).", "r²SCAN relaxation of the perfect cell in VASP, with core levels (140 atoms): 606 s on 16 vCPUs (AMD EPYC).", "r²SCAN single point in VASP, and its Bader charges in critic2, 4 runs (140 atoms): 334 to 568 s each on 16 vCPUs (AMD EPYC).", "r²SCAN single points without a core hole and with each, in VASP, from a semilocal warm-up, 4 runs (140 atoms): 648 to 2,537 s each on 16 vCPUs (AMD EPYC, Intel Xeon).", "HSE06 single point without a core hole, in VASP, from a semilocal warm-up, 4 runs (140 atoms): 999 to 1,468 s each on 16 vCPUs (AMD EPYC, Intel Xeon).", "HSE06 single point with a core hole, in VASP, from a semilocal warm-up, 6 runs (140 atoms): 1,075 to 3,153 s each on 16 vCPUs (AMD EPYC).", "PBEsol single points without a core hole and with each, in VASP, from a semilocal warm-up, 4 runs (140 atoms): 322 to 870 s each on 16 vCPUs (AMD EPYC).", "PBEsol single point without a core hole, in VASP, from a semilocal warm-up (140 atoms): 241 s on 16 vCPUs (AMD EPYC)."]}